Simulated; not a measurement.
{"formula": "Ca2ZnSb2", "space_group": "Cmc2_1", "property": "effective masses", "method": {"name": "r²SCAN+rVV10 without spin–orbit coupling or phonons, as the bare bands' conductivity masses, averaged over each edge's carriers at 300 K", "program": "The DFT code and BoltzTraP2 26.3.1", "known_error": "In our tests against HSE06 with spin–orbit coupling, r²SCAN's mean masses were 8% off for the electrons of 12 semiconductors and 13% off for the holes of nine, which were mostly too light."}, "notes": ["A carrier's mass is the harmonic mean over directions.", "The distance to the next band is the least at one k-point, among the states within 0.1 eV of the edge.", "Spin–orbit coupling on its heavy atoms can change the masses markedly.", "Coordinates of k are in the reciprocal axes of the conventional cell.", "The remaining notes are on the crystal's structure and ground state.", "With spin–orbit coupling a gap in r²SCAN+rVV10 is usually too narrow, so it needn't be nearer the real one than the gap without."], "caution": "The crystal's structure or ground state is in some doubt; see the notes after the results.", "values": {"electron_mass_mₑ": 0.3, "electron_masses_by_direction_mₑ": {"along a": 0.13, "along c": 0.75, "along b": 0.98}, "electron_density_of_states_mass_mₑ": 0.45, "effective_density_of_conduction_states_at_300_K_per_cm3": 7.5e+18, "conduction_bottom_at": "zone-boundary point k = (0, 1, 0)", "distance_to_the_next_conduction_band_eV": 1.17, "hole_mass_mₑ": 0.37, "hole_masses_by_direction_mₑ": {"along c": 0.19, "along b": 0.67, "along a": 0.81}, "hole_density_of_states_mass_mₑ": 0.6, "effective_density_of_valence_states_at_300_K_per_cm3": 1.2e+19, "valence_top_at": "near k = (0, 0.11, 0)", "distance_to_the_next_valence_band_eV": 0.05}, "structure": {"cell": {"a": 4.513, "b": 16.926, "c": 7.263}, "sites": [["Ca", "4a", 0, 0.02, 0], ["Ca", "4a", 0, 0.2028, 0.3053], ["Zn", "4a", 0, 0.4088, 0.159], ["Sb", "4a", 0, 0.1689, 0.7519], ["Sb", "4a", 0, 0.4319, 0.7804]], "relaxed_in": "r²SCAN+rVV10", "starting_structure": "a calculated one from the Open Quantum Materials Database"}, "ground_state": {"method": "r²SCAN+rVV10", "program": "dft", "energy_above_hull_meV_per_atom": 0, "magnetic_order": "none"}, "notes_on_the_results": {"notes": ["The remaining notes are on the crystal's structure and ground state.", "In r²SCAN+rVV10, a gap as narrow as this crystal's is often half the real one, or less."]}, "run_times": {"this_property": ["r²SCAN+rVV10 single point with band energies, 6 runs (10 atoms, 120 k-points): from 11 s (bands at 42 k-points) to 23 s (bands at 320 k-points) on 16 vCPUs (AMD EPYC), summing to 1.9 min.", "BoltzTraP2, band interpolation and Boltzmann transport (10 atoms, 5 bands, 601 irreducible k-points): 14 s on 4 vCPUs (AMD EPYC).", "Together these used 31 vCPU-minutes."]}}